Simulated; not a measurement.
{"subject": "GaAs with Y on 6.25% of the Ga sites (1.4×10²¹ cm⁻³)", "series": ["Dopants on 6.25% of the Ga sites of GaAs (1.4×10²¹ cm⁻³)", "Y on Ga in GaAs"], "host": {"name": "GaAs", "space_group": "F-43m", "conventional_vectors_ang": {"a": [5.668, 0.0, 0.0], "b": [0.0, 5.668, 0.0], "c": [0.0, 0.0, 5.668]}, "about": "Its lattice was relaxed beforehand in our DFT code, with r²SCAN.", "conduction_edge_at": "Γ", "valence_edge_at": "Γ"}, "cell": {"about": "One neutral dopant in a periodic cell with the undoped lattice, so the dopants form an ordered array, all of them substitutional, with no pairs, clusters or compensating defects. It doesn't show whether so much can be dissolved, or how much of it would be active in a real sample. In particular, one neutral dopant can't form a negative DX centre by taking another's electron.", "formula": "Ga15As16Y", "nearest_dopants_apart_ang": 9.8, "vectors_ang": [[-5.668, 5.668, 5.668], [5.668, -5.668, 5.668], [5.668, 5.668, -5.668]]}, "structure": {"method": "r²SCAN in VASP 6.6.1 (our patched build), on a k-mesh of 3×3×3, through Γ, with our own optimiser. PBEsol first relaxed 6 starts with no symmetry in a cell of 64 atoms: the dopant on its site, with its neighbours moved out or in, with a bond broken in either of two ways, and shaken. r²SCAN then relaxed the lowest few there, each with the symmetry that it nearly had, and the best once more with no symmetry and a bond stretched. The lowest, and up to three others that might be lower at this concentration, were then relaxed in this cell. A form with less symmetry is taken only if it's lower by about 0.03 eV. In r²SCAN, a dopant whose valence differs from the replaced atom's began with a moment, and unless one is given lost it, or was lower without it. A hybrid's own relaxation, which wasn't run, might trap a carrier that this leaves free.", "site": "Ga site, beside 4 As", "point_group": "-43m", "keeps_the_site's_symmetry": true, "dopant's_move_ang": 0.0, "bonds_ang": ["As 2.706", "As 2.706", "As 2.706", "As 2.706"], "the_replaced_atom's_bonds_ang": ["As 2.454", "As 2.454", "As 2.454", "As 2.454"], "atoms_near_the_dopant_ang": ["Y 0.000 0.000 0.000", "As 1.562 -1.562 -1.562", "As -1.562 1.562 -1.562", "As -1.562 -1.562 1.562", "As 1.562 1.562 1.562", "Ga -0.010 -2.879 2.879", "Ga -0.010 2.879 -2.879", "Ga -2.879 -0.010 2.879", "Ga 2.879 2.879 0.010", "Ga 2.879 0.010 2.879", "Ga -2.879 2.879 -0.010", "Ga 0.010 2.879 2.879", "Ga 0.010 -2.879 -2.879", "Ga 2.879 -0.010 -2.879", "Ga 2.879 -2.879 -0.010", "Ga -2.879 0.010 -2.879", "Ga -2.879 -2.879 0.010"]}, "lattice_strain": {"method": "r²SCAN in VASP 6.6.1 (our patched build): the doped cell's stress, less the undoped cell's and corrected for the plane waves' cutoff and the forces left on its atoms, over the host's stiffness. This is the strain that would free the cell, to first order, averaged over the dopant's orientations. It includes the free carriers' own effect. The bands below are at the undoped lattice, and the gap's further change is the undoped host's under this strain, in r²SCAN.", "known_error": "Against measured lattices, for 17 dopants in Si, Ge, diamond, GaAs, GaSb and two oxides, the median error in the strain over the dopants' density was 0.25 Å³, or 9%, with every sign right, which passed our check. In those oxides, Nb's in SrTiO₃ was 1% too large, and Sn's in In₂O₃ 37% too small. It has no layered host.", "mean_linear_strain_percent": 0.999, "linear_strain_over_the_dopants'_density_ang3": 7.28, "gap's_further_change_eV": -0.24}, "bands": {"method": "Each method is a self-consistent run in VASP 6.6.1 (our patched build) on the structure above, with a Gaussian smearing of 0.08 eV and no spin–orbit coupling. Our own script unfolds its orbitals by projecting them on the host's Bloch states. A doped cell's band edge is where most of the weight of the host's edge state has gone, so the dopant's own states may lie in the gap beyond it. Where the dopant splits degenerate states, an edge or valley is the mean of those that fold onto one k-point of the cell. Changes are from the same cell with no dopant, and an edge's own shift is against the mean potential at the cores of the host's atoms beyond the dopant's neighbours. A share on an atom is that of the weight within all the atoms' spheres. Carriers count as free where over half of their orbital (or 35%, if that gives a whole number of them) lies on the host's few states nearest the edge, or nearly all on its nearest dozen, and the edge itself holds some. Two filled orbitals that share one such state evenly count as one. The plane waves reach 430 eV, with the PAW files As_GW, Ga_d_GW and Y_sv. Levels are from the doped cell's valence edge, and their ranges are over the k-points that were run. The dopant's own are the states with over a quarter of their weight on it, within the energies that were looked at.", "known_error": "For 11 isovalent dopants in tetrahedral hosts and In₂O₃, HSE06's change of gap, with the lattice free, always had the measured sign, and a median error of 0.02 eV, or 18% (15 to 34% in the meta-GGAs). It missed our check on the differences between one host's dopants. In our tests on F in ZnO and Al in Si, a cutoff of 620 eV with finer grids moved the meta-GGAs' change of gap, Fermi level and mass by at most 1%. For Al in 54 atoms of Si, a finer k-mesh moved HSE06's by 3%, 1% and under 1%. The array's shape matters. For 147 dopants in two shapes of cell, scaled to one concentration, r²SCAN's change of gap differed by a median of 0.012 eV (28% of it), and for one in ten by over 0.04 eV, or more than its own size. ", "HSE06, a screened hybrid": {"k_mesh": "2×2×2, shifted off Γ", "spin": "It was run without spin.", "outcome": "It gives no free carriers.", "undoped_gap_eV": 1.3, "gap_change_eV": 0.225, "conduction_edge": {"shift_eV": 0.101, "weight_kept_percent": 86, "on_the_dopant_percent": 0.4}, "valence_edge": {"shift_eV": -0.123, "weight_kept_percent": 95, "on_the_dopant_percent": 6.1}, "gap_between_the_cell's_filled_and_empty_bands_at_the_k_points_run_eV": 1.525, "next_valleys": [{"band": "conduction", "at": "L", "from_the_edge_when_undoped_eV": 0.414, "change_eV": -0.07}], "conduction_band_at_the_level_that_one_electron_for_each_dopant_would_reach": {"slope_over_the_undoped_band's": 0.93, "at_each_pair_of_k_points": [0.93, 0.93, 0.93, 0.92], "with_only_the_seven_nearest_put_down_to_the_array": 0.87, "with_the_array's_own_slowing": 0.81, "weight_kept_percent": 78, "on_the_dopant_percent": 12.0, "mostly_in_its_shell": "d", "on_the_replaced_atom_when_undoped_percent": 3.9}, "dopant's_own_levels": [{"shell": "d", "lies": "in the conduction band", "mean_eV": 2.76, "filled_percent": 0, "on_the_dopant_percent": 49}, {"shell": "d", "lies": "in the conduction band", "mean_eV": 4.67, "filled_percent": 0, "on_the_dopant_percent": 44}], "energies_looked_at_eV": [-1.2, 5.0]}, "r²SCAN, a meta-GGA": {"k_mesh": "6×6×6, shifted off Γ", "spin": "It was run without spin.", "outcome": "It gives no free carriers.", "gap_change_eV": 0.224, "conduction_edge": {"shift_eV": 0.107, "weight_kept_percent": 85, "on_the_dopant_percent": 0.4}, "valence_edge": {"shift_eV": -0.116, "weight_kept_percent": 95, "on_the_dopant_percent": 6.8}, "gap_between_the_cell's_filled_and_empty_bands_at_the_k_points_run_eV": 1.149, "next_valleys": [{"band": "conduction", "at": "L", "from_the_edge_when_undoped_eV": 0.411, "change_eV": -0.069}], "conduction_band_at_the_level_that_one_electron_for_each_dopant_would_reach": {"slope_over_the_undoped_band's": 0.92, "at_each_pair_of_k_points": [0.93, 0.92, 0.92, 0.91], "with_only_the_seven_nearest_put_down_to_the_array": 0.87, "with_the_array's_own_slowing": 0.82, "weight_kept_percent": 78, "on_the_dopant_percent": 12.0, "mostly_in_its_shell": "d", "on_the_replaced_atom_when_undoped_percent": 3.9}, "dopant's_own_levels": [{"shell": "d", "lies": "in the conduction band", "mean_eV": 2.38, "range_eV": [1.68, 3.04], "filled_percent": 0, "on_the_dopant_percent": 36}, {"shell": "d", "lies": "in the conduction band", "mean_eV": 4.29, "range_eV": [3.89, 4.72], "filled_percent": 0, "on_the_dopant_percent": 33}], "energies_looked_at_eV": [-1.1, 4.6]}, "TASK, a meta-GGA made for band gaps": {"k_mesh": "6×6×6, shifted off Γ", "spin": "It was run without spin.", "outcome": "It gives no free carriers.", "gap_change_eV": 0.215, "conduction_edge": {"shift_eV": 0.104, "weight_kept_percent": 84, "on_the_dopant_percent": 0.2}, "valence_edge": {"shift_eV": -0.111, "weight_kept_percent": 95, "on_the_dopant_percent": 6.0}, "gap_between_the_cell's_filled_and_empty_bands_at_the_k_points_run_eV": 1.752, "next_valleys": [{"band": "conduction", "at": "L", "from_the_edge_when_undoped_eV": 0.34, "change_eV": -0.068}], "conduction_band_at_the_level_that_one_electron_for_each_dopant_would_reach": {"slope_over_the_undoped_band's": 0.94, "at_each_pair_of_k_points": [0.94, 0.94, 0.94, 0.93], "with_only_the_seven_nearest_put_down_to_the_array": 0.9, "with_the_array's_own_slowing": 0.85, "weight_kept_percent": 80, "on_the_dopant_percent": 9.8, "mostly_in_its_shell": "d", "on_the_replaced_atom_when_undoped_percent": 3.9}, "dopant's_own_levels": [{"shell": "d", "lies": "in the conduction band", "mean_eV": 2.93, "range_eV": [2.27, 3.29], "filled_percent": 0, "on_the_dopant_percent": 33}, {"shell": "d", "lies": "in the conduction band", "mean_eV": 4.99, "range_eV": [4.53, 5.42], "filled_percent": 0, "on_the_dopant_percent": 32}], "energies_looked_at_eV": [-1.2, 5.3]}, "LAK, a meta-GGA made for gaps and bonding": {"k_mesh": "6×6×6, shifted off Γ", "spin": "It was run without spin.", "outcome": "It gives no free carriers.", "gap_change_eV": 0.195, "conduction_edge": {"shift_eV": 0.081, "weight_kept_percent": 84, "on_the_dopant_percent": 0.3}, "valence_edge": {"shift_eV": -0.114, "weight_kept_percent": 95, "on_the_dopant_percent": 6.8}, "gap_between_the_cell's_filled_and_empty_bands_at_the_k_points_run_eV": 1.599, "next_valleys": [{"band": "conduction", "at": "L", "from_the_edge_when_undoped_eV": 0.276, "change_eV": -0.06}], "conduction_band_at_the_level_that_one_electron_for_each_dopant_would_reach": {"slope_over_the_undoped_band's": 0.94, "at_each_pair_of_k_points": [0.91, 0.96, 0.96, 0.93], "with_only_the_seven_nearest_put_down_to_the_array": 0.87, "with_the_array's_own_slowing": 0.76, "weight_kept_percent": 69, "on_the_dopant_percent": 16.0, "mostly_in_its_shell": "d", "on_the_replaced_atom_when_undoped_percent": 3.9}, "dopant's_own_levels": [{"shell": "d", "lies": "in the conduction band", "mean_eV": 2.6, "range_eV": [2.03, 3.27], "filled_percent": 0, "on_the_dopant_percent": 39}, {"shell": "d", "lies": "in the conduction band", "mean_eV": 4.42, "range_eV": [3.71, 4.96], "filled_percent": 0, "on_the_dopant_percent": 33}], "energies_looked_at_eV": [-1.1, 4.8]}}, "run_times": ["PBEsol relaxation of a doped cell in VASP, 6 runs (64 atoms): 262 to 502 s each on 8 vCPUs (AMD EPYC, Intel Xeon).", "r²SCAN relaxation of a doped cell in VASP, 3 runs (64 atoms): 591 to 4,304 s each on 32 vCPUs (AMD EPYC).", "r²SCAN relaxation of a doped cell in VASP (32 atoms): 833 s on 8 vCPUs (Intel Xeon).", "r²SCAN stress of the doped cell in VASP (32 atoms): 1,086 s on 16 vCPUs (AMD EPYC).", "r²SCAN stress of the undoped cell in VASP (32 atoms): 564 s on 16 vCPUs (Intel Xeon).", "r²SCAN bands of the doped cell in VASP (32 atoms): 652 s on 16 vCPUs (AMD EPYC).", "r²SCAN bands of the undoped cell in VASP (32 atoms): 612 s on 16 vCPUs (AMD EPYC).", "TASK bands of the doped cell in VASP (32 atoms): 681 s on 16 vCPUs (Intel Xeon).", "TASK bands of the undoped cell in VASP (32 atoms): 593 s on 16 vCPUs (AMD EPYC).", "LAK bands of the doped cell in VASP (32 atoms): 681 s on 16 vCPUs (AMD EPYC).", "LAK bands of the undoped cell in VASP (32 atoms): 510 s on 16 vCPUs (Intel Xeon).", "HSE06 bands of the doped cell in VASP (32 atoms): 1,349 s on 32 vCPUs (Intel Xeon).", "HSE06 bands of the undoped cell in VASP (32 atoms): 886 s on 32 vCPUs (AMD EPYC)."]}